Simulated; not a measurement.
{"formula": "Ba3Bi2Sb4", "space_group": "C2/m", "property": "orbital make-up of the electronic states", "method": {"name": "r²SCAN+rVV10, with Löwdin's projections of the states", "program": "our DFT code", "known_error": "In our tests on 61 crystals, our DFT code and VASP agreed within 0.05 eV on a centre and 1 point on a share nine times in ten, but another choice of orbitals often changes a share by 10 to 60% of itself, and typically moves a centre by 0.1 eV, or by 0.3 for an early metal's d and 0.7 for a metal's p."}, "notes": ["Our DFT code projects the states on free atoms' orbitals, made orthogonal by Löwdin's method, and our own script averages over energy, so counts and shares are approximate.", "A shell's centre is the mean energy of the middle 80% of its filled states, over all its element's atoms, and its marks are the means around their 10% and 90% points. Its count includes its share of the bonds, so a formally empty shell has one too.", "Energies are from the Fermi level, and states are counted down to −17 eV. A shell may have gaps between its marks, so its centre is a mean and needn't be a level. Weight in a distant band can pull a mark far out, and the centre too.", "Densities of states are of both spins, and are converged to about 5%, except beside narrow peaks and in dips. Those at the Fermi level are averaged over about 0.1 eV, so beside a steep edge they take in its tail.", "The rest of the states lies in shells that aren't named, such as most elements' outer s, or in no orbital, as between the atoms. Most metals' empty p shells aren't projected on, so their neighbours' counts and shares take in part of that weight.", "The empty d shell of Ba is projected on for the shares, and not for the counts.", "The d shell of Ba is wide enough to take in part of the neighbours' states, so its weight at the Fermi level can be too high.", "These states are calculated without spin–orbit coupling, which would split Ba 5p, Bi 6p and Sb 5p."], "values": {"filled_shells": {"Ba 5p": {"electrons_per_atom": 6.0, "centre_eV": -14.21, "lower_mark_eV": -14.3, "upper_mark_eV": -14.0}, "Bi 6s": {"electrons_per_atom": 1.9, "centre_eV": -10.97, "lower_mark_eV": -12.0, "upper_mark_eV": -5.6}, "Bi 6p": {"electrons_per_atom": 3.7, "centre_eV": -2.55, "lower_mark_eV": -6.3, "upper_mark_eV": -0.6}, "Sb 5s": {"electrons_per_atom": 1.8, "centre_eV": -9.16, "lower_mark_eV": -11.3, "upper_mark_eV": -4.2}, "Sb 5p": {"electrons_per_atom": 3.8, "centre_eV": -2.67, "lower_mark_eV": -6.3, "upper_mark_eV": -0.8}}, "states_at_the_fermi_level_per_eV_per_atom": 0.18, "mean_states_per_eV_per_atom_in_ranges_from_the_fermi_level": {"−1.5 to 0 eV": 0.55, "−0.3 to 0 eV": 0.31, "0 to 0.3 eV": 0.19, "0 to 1.5 eV": 0.47}, "shares_at_the_fermi_level_percent": {"Sb 5p": 39, "Ba 5d": 26, "Bi 6p": 25, "Sb 5s": 4, "Bi 6s": 1, "the rest": 4}, "states_at_the_fermi_level_per_eV_per_atom_of_its_element": {"Ba 5d": 0.14, "Bi 6s": 0.011, "Bi 6p": 0.2, "Sb 5s": 0.018, "Sb 5p": 0.16}}, "structure": {"cell": {"a": 13.274, "b": 5.131, "c": 10.178, "beta": 105.18}, "sites": [["Ba", "2a", 0, 0, 0], ["Ba", "4i", 0.3371, 0, 0.3311], ["Bi", "4i", 0.3707, 0, 0.7109], ["Sb", "4i", 0.0372, 0, 0.3764], ["Sb", "4i", 0.2929, 0, 0.9673]], "relaxed_in": "r²SCAN+rVV10", "starting_structure": "a calculated one from the Alexandria database"}, "ground_state": {"method": "r²SCAN+rVV10", "program": "our DFT code", "energy_above_hull_meV_per_atom": 93, "magnetic_order": "none"}, "notes_on_the_results": {"notes": ["Within 1.5 eV of the Fermi level the density of states, per eV and atom and averaged over about 0.1 eV, is highest (0.81) at −1.35 eV. Within 1.5 eV of the Fermi level it is lowest (0.17) at +0.05 eV."]}, "run_times": {"this_property": ["Our DFT code, r²SCAN+rVV10 single point with density of states, 2 runs (9 atoms, 256 k-points, 1,372-point k-mesh for the density of states): 54 s to 2.0 min each on 16 vCPUs.", "Of these, the runs added for the analysis of the shells (methods run: r²SCAN+rVV10) used 14 vCPU-minutes.", "Of these, the runs added for the analysis of the Fermi level (methods run: r²SCAN+rVV10) used 32 vCPU-minutes.", "A calculation may also rest on runs that weren't added for it."]}}